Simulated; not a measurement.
{"formula": "CdBeO2", "space_group": "Pna2_1", "property": "band gap under pressure", "method": {"name": "r²SCAN, from cells of slightly less and more volume with the shape and atoms relaxed, at 0 K", "program": "dft", "known_error": "In our tests of r²SCAN on nine mostly stiff crystals without moments, the gap's dE/d ln V was on average 1.0 eV from the measured one and its dE/dP 7 meV per GPa, though a soft crystal's error per GPa can be many times that."}, "notes": ["The remaining notes are on the crystal's structure and ground state.", "The gap of an oxide of Zn, Cd, In or tetravalent Sn in r²SCAN is often half the real one."], "structure": {"cell": {"a": 5.225, "b": 6.414, "c": 5.013}, "sites": [["Cd", "4a", 0.0908, 0.1221, 0], ["Be", "4a", 0.0632, 0.6252, 0.0069], ["O", "4a", 0.0272, 0.5759, 0.3282], ["O", "4a", 0.1252, 0.1712, 0.4382]], "relaxed_in": "r²SCAN", "starting_structure": "a calculated one from the Alexandria database"}, "values": {"gap_slope_with_pressure_meV_per_GPa": 14.5, "gap_slope_with_log_volume_eV": -2.22, "least_direct_gap_slope_with_log_volume_eV": -2.26, "hydrostatic_bulk_modulus_GPa": 153}, "ground_state": {"method": "r²SCAN", "program": "dft", "energy_above_hull_meV_per_atom": 90, "band_gap_eV": 1.91, "magnetic_order": "none"}, "notes_on_the_results": {"notes": ["With 2% less and more volume (steps of 0.02 in ln V), and the shape and atoms relaxed, the pressure changes by +3.18 and −2.94 GPa, which is a bulk modulus of 153 GPa. Each 1% of volume changes a by 0.50%, b by 0.21% and c by 0.29%.", "The r²SCAN gap changes by +45 meV when squeezed and by −44 meV when stretched, so dE/d ln V is −2.22 eV and dE/dP is 14.5 meV per GPa.", "The least direct gap changes by +45 meV when squeezed and by −46 meV when stretched, so its dE/d ln V is −2.26 eV and its dE/dP is 14.8 meV per GPa."]}, "run_times": {"this_property": ["r²SCAN relaxation in a fixed cell, 6 runs (16 atoms, 240 k-points): from 13 s to 19 s (both of those: 4 steps) on 16 vCPUs (AMD EPYC), summing to 89 s.", "r²SCAN single point with band energies, 3 runs (16 atoms, 72 k-points, bands at 57 k-points): 16 to 18 s each on 4 vCPUs (AMD EPYC), summing to 50 s.", "Together these used 27 vCPU-minutes."]}}